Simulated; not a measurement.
{"formula": "V4GaGeN2", "space_group": "P-6m2", "property": "magnetic ground state among collinear orders", "method": {"name": "r²SCAN", "program": "dft", "known_error": "On metals of V to Ni other than oxides and halides in our tests, it told rightly whether a magnet has a net moment or is an antiferromagnet in 82 of 96, made strong magnets' net moments 14% too large on average, and gave moments to 13 of 22 that have no magnetic order. Its competing phases and elements may have used any of our builds. Put on one zero, their energies agreed within 0.13 meV per atom in nine of ten, but about one magnetic run in fifty ended in another state."}, "notes": ["The moments are spins alone, and a site's is that within a sphere whose radius is about 0.4 of its atom's shortest bond.", "A label such as V1 counts that element's sites, in the structure's order.", "Moments that are too large can reverse the polarisation's sign, as they do in iron.", "In our tests r²SCAN made most magnetic metals' net moments too large, a few by over half. A weak moment can be several times too large, and even a large one may not be real."], "caution": "Some of these results are doubtful; see the notes after them.", "values": {"magnetic_order": "ferrimagnetic", "kind_of_order_is_decided_in_this_method": true, "net_moment_μB_per_formula_unit": 0.29, "magnetisation_T": 0.036, "site_moments_μB": {"V1": 0.86, "V2": -0.76, "Ga": 0.03}, "spin_polarisation_at_fermi_level_percent": -9, "list_of_orders": [{"order": "the ground state's order (spins opposed in all of the V1–V2 pairs at 2.71 Å, all at 4.02 Å, none of the V1–V1 pairs at 4.03 Å and none of the V2–V2 pairs at 4.19 Å)", "energy_meV_per_magnetic_atom": 0}, {"order": "spins opposed in all of the V1–V2 pairs at 2.71 Å, all at 4.02 Å, none of the V1–V1 pairs at 4.03 Å and all of the V2–V2 pairs at 4.19 Å", "energy_meV_per_magnetic_atom": 4.7}, {"order": "spins opposed in 1/3 of the V1–V2 pairs at 2.71 Å, all at 4.02 Å, none of the V1–V1 pairs at 4.03 Å and none of the V2–V2 pairs at 4.19 Å (0.3 to 0.7 μB on V)", "energy_meV_per_magnetic_atom": 17.3}]}, "structure": {"cell": {"a": 2.967, "c": 12.403}, "sites": [["V", "2g", 0, 0, 0.3371], ["V", "2h", "1/3", "2/3", 0.1684], ["Ga", "1a", 0, 0, 0], ["Ge", "1d", "1/3", "2/3", 0.5], ["N", "2i", "2/3", "1/3", 0.2525]], "relaxed_in": "r²SCAN", "starting_structure": "a calculated one from the Open Quantum Materials Database"}, "ground_state": {"method": "r²SCAN", "program": "dft", "energy_above_hull_meV_per_atom": 45}, "notes_on_the_results": {"notes": ["By their coarse meshes of k-points, the list's energies can be several meV off.", "The polarisation is averaged over about 0.1 eV, and is negative since it favours the minority spin.", "Spins are opposed in all of the V1–V2 pairs at 2.70 Å and in none of the V1–V1 pairs at 2.97 Å. The pairs that N bridges at over 140° are V–N–V at 4.01 Å (180°), all opposed.", "This is the lowest state found from 17 collinear starts. The list's distances and energies, per V, are from rougher runs with fewer k-points, on the structure relaxed from parallel spins. Some spins of a parallel start turned over by themselves, so there is no relaxed parallel state to compare with. The list leaves out further states, from +17.3 up."]}}